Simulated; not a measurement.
{"formula": "Zr3CoIn", "space_group": "C2/m", "property": "orbital make-up of the electronic states", "method": {"name": "r²SCAN, with Löwdin's projections of the states", "program": "our DFT code", "known_error": "In our tests on 61 crystals, our DFT code and VASP agreed within 0.05 eV on a centre and 1 point on a share nine times in ten, but another choice of orbitals often changes a share by 10 to 60% of itself, and typically moves a centre by 0.1 eV, or by 0.3 for an early metal's d and 0.7 for a metal's p."}, "notes": ["Our DFT code projects the states on free atoms' orbitals, made orthogonal by Löwdin's method, and our own script averages over energy, so counts and shares are approximate.", "A shell's centre is the mean energy of the middle 80% of its filled states, over all its element's atoms, and its marks are the means around their 10% and 90% points. Its count includes its share of the bonds, so a formally empty shell has one too.", "Energies are from the Fermi level, and states are counted down to −12 eV, or −17 for Zr 4d, In 5s and In 5p. A shell may have gaps between its marks, so its centre is a mean and needn't be a level. Weight in a distant band can pull a mark far out, and the centre too.", "Densities of states are of both spins, and are converged to about 5%, except beside narrow peaks and in dips. Those at the Fermi level are averaged over about 0.1 eV, so beside a steep edge they take in its tail.", "The rest of the states lies in shells that aren't named, such as most elements' outer s, or in no orbital, as between the atoms. Most metals' empty p shells aren't projected on, so their neighbours' counts and shares take in part of that weight.", "These states are calculated without spin–orbit coupling, which would split In 5p.", "The remaining notes are on the crystal's structure and ground state.", "r²SCAN puts the magnetic metals Cr, Fe and Co too low in energy beside many of their compounds, so one that has been made can seem unstable, most of all where that element is among its competing phases.", "r²SCAN can give a metal moments that are too large, or that the real one lacks, and can choose the wrong order."], "caution": "The crystal's structure or ground state is in some doubt; see the notes after the results.", "values": {"filled_shells": {"Zr 4d": {"electrons_per_atom": 3.1, "centre_eV": -1.7, "lower_mark_eV": -3.6, "upper_mark_eV": -0.4}, "Co 3d": {"electrons_per_atom": 7.8, "centre_eV": -2.26, "lower_mark_eV": -3.4, "upper_mark_eV": -1.0}, "In 5s": {"electrons_per_atom": 1.1, "centre_eV": -5.88, "lower_mark_eV": -8.5, "upper_mark_eV": -2.1}, "In 5p": {"electrons_per_atom": 2.2, "centre_eV": -2.89, "lower_mark_eV": -6.8, "upper_mark_eV": -0.7}}, "states_at_the_fermi_level_per_eV_per_atom": 0.72, "mean_states_per_eV_per_atom_in_ranges_from_the_fermi_level": {"−1.5 to 0 eV": 1.0, "−0.3 to 0 eV": 0.76, "0 to 0.3 eV": 0.79, "0 to 1.5 eV": 0.94}, "shares_at_the_fermi_level_percent": {"Zr 4d": 65, "Co 3d": 16, "In 5p": 6, "In 5s": 1, "the rest": 11}, "states_at_the_fermi_level_per_eV_per_atom_of_its_element": {"Zr 4d": 0.79, "Co 3d": 0.59, "In 5s": 0.03, "In 5p": 0.22}}, "structure": {"cell": {"a": 11.138, "b": 3.312, "c": 11.375, "beta": 103.15}, "sites": [["Zr", "4i", 0.006, 0, 0.3193], ["Zr", "4i", 0.2856, 0, 0.7574], ["Zr", "4i", 0.3826, 0, 0.0753], ["Co", "4i", 0.0854, 0, 0.094], ["In", "4i", 0.3503, 0, 0.4673]], "relaxed_in": "r²SCAN", "starting_structure": "a calculated one from the Alexandria database"}, "ground_state": {"method": "r²SCAN", "program": "our DFT code", "energy_above_hull_meV_per_atom": 113, "magnetic_order": "antiferromagnetic", "kind_of_order_is_decided_in_this_method": false}, "notes_on_the_results": {"notes": ["Within 1.5 eV of the Fermi level the density of states, per eV and atom and averaged over about 0.1 eV, is highest (1.36) at −1.30 eV. Within 1.5 eV of the Fermi level it is lowest (0.70) at −0.05 eV.", "The remaining notes are on the crystal's structure and ground state.", "The magnetic order is undecided, since the lowest states are too close to rank with confidence."]}, "run_times": {"this_property": ["Our DFT code, r²SCAN single point with density of states (20 atoms, 11×11×11 k-mesh, 21×21×21 k-mesh for the density of states, spin-polarised): 38 min on 32 vCPUs (Intel Xeon)."]}}